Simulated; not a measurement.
{"film": "amorphous InGaZnO₄ (cooled at 270 K/ps)", "defect": "one added H", "series": "Added H atoms in amorphous InGaZnO₄ (cooled at 270 K/ps), from site to site", "method": "Plane-wave PAW DFT in our DFT code, at the one k-point (¼, ¼, ¼) and at the film's own fixed lattice. r²SCAN found the structures, with the middle of a smooth cutoff at 330 eV in the searches and then at 540 eV. HSE06, DD-PBE0 and HISS are single points at those structures, at 510 eV. DD-PBE0 has 1/ε∞ = 0.279 of exact exchange, by the film's calculated ε∞, and HISS is a double range-separated hybrid. An even number of electrons was relaxed without spin, and then tested for a lower magnetic state in r²SCAN, but in the hybrids only at saddles with a narrow gap. \"HSE06, relaxed\" is no single point, but has each structure converged again in HSE06. At each charge DFT relaxed starting structures about the site, and for a full shell that stayed there a learned potential proposed more. The lowest form at the site was taken, which needn't be the lowest in the cell. Where hops were searched, it then settled, step by step, into any lower minimum that it reaches with its electrons kept, either over less than 0.2 eV or, if that minimum is no hop away, by a way no higher than its lowest hop. Values are for the settled form unless they say otherwise. H was searched throughout one sphere, of radius 3.5 Å about an O, so its forms lie at different places. At +1 it's a hydroxyl. At −1 it was searched as H⁻ on metal, and separately as a hydroxyl beside two electrons that metals trap within 4.2 Å of the H, and a level takes the lower of those in each method unless it says otherwise. That second search mostly began by drawing two metals together as the O between them made way. It had no learned potential, hops or settling, so how fast its form arises is unknown, and charge 0 wasn't started from it. A hop moves an O or H by over 1.5 Å to another site, or changes what an H is bonded to. It keeps any trapped electrons at every minimum and saddle on its way, and in r²SCAN has a barrier back of at least 0.15 eV. Its barrier is r²SCAN's highest saddle over the start, with no zero-point energy or correction for images. Where it has several, those within 0.1 eV of that one were tested too, and some lower ones, as where its prefactor is large. Its rate adds the waiting time over any of them that lengthens the wait by a quarter or more in some method. An untested one may still be the slowest. A rate is along that one way, and counts no time in any minimum but the start. A hop's end may fall further. A single hop may be undone, so these aren't the activation energies of diffusion. Climbing-image nudged elastic bands (NEBs) ran towards the likeliest neighbouring minima. A saddle was sought at each hump, and any that converged was relaxed down both sides, until saddles, or NEBs with no hump, joined the two ends, or a few rounds had run. The lowest hops found are given, with each sort of end in turn. Rates are from harmonic transition-state theory with quantum modes and no thermal expansion, times Skodje and Truhlar's tunnelling factor for a parabolic barrier. A prefactor is one saddle's rate divided by exp(−barrier/kT), so it includes the zero-point energy, which the barrier leaves out. Every method's rate has r²SCAN's prefactor, in which any other mode within 15 cm⁻¹ of zero counts as 15. The modes are the whole cell's, at the lower cutoff. Structures and charges are r²SCAN's. In, Ga and Zn count as bonded to O within 2.65, 2.35 and 2.5 Å, and to H within 2.45, 2.2 and 2.25. A bond to O is broken or made if it passes that by 0.15 Å on both sides. Coordinates are in Å from the O, the vacant site, the H or the middle of two H.", "film's_making": "The film is modelled by 8 cubic, periodic and stoichiometric cells of 168 atoms, with no surface and no hydrogen of their own. A learned potential cooled each from a melt, at 270 K/ps from 1,900 to 700 K, at no pressure. r²SCAN relaxed the cells to zero pressure, though a cube keeps a shear stress of about 1 GPa, and aged them: it put a vacancy (neutral, and +2) or a proton at each O, or a hydride beside each metal atom, relaxed, undid that and relaxed again, and kept any form that was over 0.04 eV lower with no O–O or metal–metal bond. A wider search can still find lower ones. A sputtered or ALD film isn't made so, and its structure may differ.", "known_errors": "At 34 sites r²SCAN's search was repeated with twice the effort and another seed. Of their 50 lowest barriers, 37 stayed within 0.05 eV. The rest moved by a median of 24%, and three several-fold, mostly as the defect began in another form. At the full cutoff and with opposite finite differences, 12 hops' r²SCAN prefactors moved by 0.08 of a decade (root mean square; 20%), but the harmonic approximation itself wasn't tested. Converged again in cells eight times as large, in r²SCAN at the lower cutoff, 61 barriers moved by 0.10 eV (root mean square; 12% of their mean), and most where the defect rearranges the film widely. Nine more had saddles whose filled level lay over r²SCAN's conduction edge or within 0.3 eV of it, and at least four of those ionised. Even with their electrons kept at the defect, the nine fell by 25% on average (17% in HSE06 at those structures), and two by over 75%. At the same structures, 31 r²SCAN barriers differed in VASP by 0.05 eV (root mean square; 6%). Against the RPA at the same structures, 36 barriers of defects with H were on average 12% lower in r²SCAN, and 7 to 8% in HSE06 and DD-PBE0, while HISS's scattered by 12%. For 24 of bare vacancies, the root mean square difference was 5% in HSE06 and DD-PBE0, 10% in r²SCAN and 14% in HISS. ", "lab_check": "We found no measurement of single hops in a film, or of H⁻'s, so only H⁺'s long-range diffusion was tested. For H⁺ in crystalline In₂O₃, HSE06's diffusivity at 450 °C was 6 times the measured one, within our bar of 30 times, but its activation energy was 44% (0.21 eV) too high, which misses our bar of 25%. In amorphous InGaZnO₄, HSE06's diffusivity (a geometric mean of eight cells) was off from four measured ones by a factor of 12 (from the logarithms' root mean square), within the bar of 30, being about 12 times too low at 100 °C and 19 times too high at 400. Its activation energy was 54% (0.44 eV) over the slope through those four, which misses the bar of 25%, and the other methods' were 46 to 68% over. The search was widened after the first comparison, in which HSE06 had a factor of 14 and 61%. The four are from one study, by way of a later paper's figure, of films rich in H whose ratio we took to be 1:1:1, and don't lie on one line: deuterium's slope up to 200 °C is 0.89 eV, and H's from 300 °C is 1.29. In crystalline ZnO, where we set no bar as measured slopes disagree, HSE06's diffusivity at 300 °C was about 85 times two measured ones, which traps may lower. Models of films' anneals and transistors' drift that were built on like calculations have missed their tests against measurements.", "cell": {"atoms": "In24 Ga24 Zn24 O96", "side_Å": 12.96, "film's_density_g/cm³": 5.75}, "site": "cell 8, site 125, an O that was chosen at random, apart from its cell's others", "charges": [{"charge": "+1", "start": {"hydrogen_is": "a hydroxyl", "hydrogen": [{"nearest_O_Å": 1.001, "next_O_Å": 1.74, "between_those_O_Å": 2.71, "nearest_O's_metals": "Ga at 1.88 Å (4 O), In at 2.24 Å (6 O), Zn at 2.25 Å (5 O)", "Bader_charge_e": 0.63}]}, "search": "27 relaxations at neighbouring places, 64 NEBs and 80 saddles", "hops": [{"hop": "the proton moves to another O", "saddles_on_the_way": 4, "H_moves_Å": [4.09], "film's_change": {"furthest_move": "O by 0.48 Å"}, "saddle": {"its_unstable_mode_moves_most": "H", "hydrogen": [{"nearest_O_Å": 1.194, "next_O_Å": 1.26, "between_those_O_Å": 2.45, "nearest_O's_metals": "In at 2.12 Å (5 O), In at 2.21 Å (6 O), In at 2.26 Å (6 O)", "Bader_charge_e": 0.62}], "atoms_within_3.5_Å_of_the_moving_H_xyz": "H 0.00 0.00 0.00; O 0.84 0.13 0.84; O -0.81 -0.05 -0.96; Ga 0.01 -1.33 -1.95; In 2.38 0.81 -0.59; In -2.16 1.44 -0.36; O 1.79 -0.76 -1.92; In -0.27 1.44 2.32; O -0.77 2.61 0.63; In 1.50 -1.46 2.07; O -2.31 0.54 1.74; O 1.27 2.34 -1.39; Zn 0.28 1.73 -2.93; O -0.18 -3.09 -1.45", "imaginary_wavenumber_cm⁻¹": 692}, "end": {"hydrogen_is": "a hydroxyl", "hydrogen": [{"nearest_O_Å": 0.982, "next_O_Å": 1.97, "between_those_O_Å": 2.91, "nearest_O's_metals": "In at 2.16 Å (5 O), In at 2.26 Å (6 O), In at 2.34 Å (6 O)", "Bader_charge_e": 0.6}]}, "end_over_the_start_eV": {"r²SCAN": 0.38, "HSE06": 0.4, "DD-PBE0": 0.4, "HISS": 0.41, "HSE06, relaxed": 0.4}, "barrier_eV": {"r²SCAN": 0.6, "HSE06": 0.62, "DD-PBE0": 0.63, "HISS": 0.65, "HSE06, relaxed": 0.62}, "barrier's_range_across_methods": {"eV": 0.05, "percent_of_their_mean": 9}, "zero-point_change_eV": -0.11, "other_saddles_that_slow_it": [{"over_r²SCAN's_highest_eV": {"r²SCAN": -0.02, "HSE06": -0.03, "DD-PBE0": -0.04, "HISS": -0.09}, "imaginary_wavenumber_cm⁻¹": 313, "zero-point_change_eV": 0.0, "prefactor_THz": {"100 °C": 8.8, "250 °C": 10.0, "400 °C": 11.0}}, {"over_r²SCAN's_highest_eV": {"r²SCAN": -0.07, "HSE06": -0.08, "DD-PBE0": -0.09, "HISS": -0.15}, "imaginary_wavenumber_cm⁻¹": 358, "zero-point_change_eV": -0.01, "prefactor_THz": {"100 °C": 12.0, "250 °C": 13.0, "400 °C": 14.0}}], "rates": {"100 °C": {"prefactor_THz": 210.0, "log10_of_the_rate_per_second": {"r²SCAN": 5.0, "HSE06": 4.9, "DD-PBE0": 4.9, "HISS": 5.1, "HSE06, relaxed": 4.9}, "range_in_decades": 0.2, "H's_rate_over_D's": 1.3}, "250 °C": {"prefactor_THz": 90.0, "log10_of_the_rate_per_second": {"r²SCAN": 7.3, "HSE06": 7.2, "DD-PBE0": 7.2, "HISS": 7.3, "HSE06, relaxed": 7.2}, "range_in_decades": 0.1, "H's_rate_over_D's": 1.3}, "400 °C": {"prefactor_THz": 57.0, "log10_of_the_rate_per_second": {"r²SCAN": 8.5, "HSE06": 8.4, "DD-PBE0": 8.4, "HISS": 8.5, "HSE06, relaxed": 8.4}, "range_in_decades": 0.1, "H's_rate_over_D's": 1.3}}, "notes": ["Its rates, and H's over D's (in r²SCAN), count the other saddles given too, while the barrier and the prefactor beside them are those of r²SCAN's highest alone. A height over it is from single points at both saddles, as the search left them, with spin tested only at a narrow gap. Relaxed HSE06 takes HSE06's."]}, {"hop": "the proton moves to another O", "saddles_on_the_way": 1, "H_moves_Å": [2.06], "film's_change": {"furthest_move": "Zn by 0.23 Å"}, "saddle": {"its_unstable_mode_moves_most": "H", "hydrogen": [{"nearest_O_Å": 1.236, "next_O_Å": 1.26, "between_those_O_Å": 2.41, "nearest_O's_metals": "Ga at 1.84 Å (4 O), In at 2.15 Å (6 O), Zn at 2.33 Å (5 O)", "Bader_charge_e": 0.61}], "atoms_within_3.5_Å_of_the_moving_H_xyz": "H 0.00 0.00 0.00; O 0.14 0.61 -1.06; O -0.70 -0.77 0.73; In -1.72 -0.44 -1.25; Ga 1.60 0.22 -2.11; O 1.88 1.78 1.07; Zn -0.92 -0.81 2.66; O -2.46 1.52 -0.60; Ga 2.90 0.30 0.87; O 2.96 -0.21 -0.97; In -0.93 -2.92 0.69; O -1.02 -2.62 -1.53; Zn -1.07 2.52 -1.65; O 2.65 -1.44 1.39", "imaginary_wavenumber_cm⁻¹": 1253}, "end": {"hydrogen_is": "a hydroxyl", "hydrogen": [{"nearest_O_Å": 0.971, "next_O_Å": 2.45, "between_those_O_Å": 2.91, "nearest_O's_metals": "Zn at 2.00 Å (4 O), In at 2.21 Å (5 O), In at 2.32 Å (6 O)", "Bader_charge_e": 0.6}]}, "end_over_the_start_eV": {"r²SCAN": 0.13, "HSE06": 0.15, "DD-PBE0": 0.14, "HISS": 0.13, "HSE06, relaxed": 0.15}, "barrier_eV": {"r²SCAN": 0.71, "HSE06": 0.74, "DD-PBE0": 0.75, "HISS": 0.81, "HSE06, relaxed": 0.73}, "barrier's_range_across_methods": {"eV": 0.11, "percent_of_their_mean": 14}, "zero-point_change_eV": -0.12, "rates": {"100 °C": {"prefactor_THz": 1300.0, "log10_of_the_rate_per_second": {"r²SCAN": 5.6, "HSE06": 5.2, "DD-PBE0": 5.0, "HISS": 4.2, "HSE06, relaxed": 5.2}, "range_in_decades": 1.4, "H's_rate_over_D's": 6.7}, "250 °C": {"prefactor_THz": 270.0, "log10_of_the_rate_per_second": {"r²SCAN": 7.6, "HSE06": 7.3, "DD-PBE0": 7.2, "HISS": 6.6, "HSE06, relaxed": 7.4}, "range_in_decades": 1.0, "H's_rate_over_D's": 3.3}, "400 °C": {"prefactor_THz": 130.0, "log10_of_the_rate_per_second": {"r²SCAN": 8.8, "HSE06": 8.6, "DD-PBE0": 8.5, "HISS": 8.0, "HSE06, relaxed": 8.7}, "range_in_decades": 0.8, "H's_rate_over_D's": 2.4}}}, {"hop": "the proton moves to another O", "saddles_on_the_way": 1, "at_the_highest": "H turns on its O", "H_moves_Å": [2.78], "film's_change": {"furthest_move": "O by 0.44 Å"}, "saddle": {"its_unstable_mode_moves_most": "H", "hydrogen": [{"nearest_O_Å": 0.966, "next_O_Å": 2.18, "between_those_O_Å": 2.83, "nearest_O's_metals": "Ga at 1.84 Å (4 O), In at 2.16 Å (6 O)", "Bader_charge_e": 0.57}], "atoms_within_3.5_Å_of_the_moving_H_xyz": "H 0.00 0.00 0.00; O 0.05 -0.94 0.21; Zn -1.72 1.19 -0.40; O -0.65 0.77 -1.93; Ga 1.53 -1.52 -0.73; In -1.85 -1.96 0.40; O -2.71 0.01 0.82; O 1.82 2.25 -0.26; O 1.58 0.16 2.52; O 2.22 -0.36 -2.02; O -1.14 2.79 0.58; In 1.26 1.74 -2.35; Zn -0.92 -0.77 -3.03; Zn 2.69 1.46 1.44; O 2.72 -1.93 0.55; O -1.92 -2.05 -1.91; Ga 0.60 3.35 0.63", "imaginary_wavenumber_cm⁻¹": 467}, "end": {"hydrogen_is": "a hydroxyl", "hydrogen": [{"nearest_O_Å": 1.004, "next_O_Å": 1.53, "between_those_O_Å": 2.53, "nearest_O's_metals": "Zn at 1.97 Å (4 O), Zn at 2.18 Å (4 O), In at 2.25 Å (6 O)", "Bader_charge_e": 0.6}]}, "end_over_the_start_eV": {"r²SCAN": 0.63, "HSE06": 0.6, "DD-PBE0": 0.58, "HISS": 0.52, "HSE06, relaxed": 0.6}, "barrier_eV": {"r²SCAN": 0.82, "HSE06": 0.84, "DD-PBE0": 0.84, "HISS": 0.82, "HSE06, relaxed": 0.84}, "barrier's_range_across_methods": {"eV": 0.03, "percent_of_their_mean": 3}, "zero-point_change_eV": -0.02, "rates": {"100 °C": {"prefactor_THz": 140.0, "log10_of_the_rate_per_second": {"r²SCAN": 3.1, "HSE06": 2.8, "DD-PBE0": 2.8, "HISS": 3.0, "HSE06, relaxed": 2.8}, "range_in_decades": 0.4, "H's_rate_over_D's": 1.4}, "250 °C": {"prefactor_THz": 140.0, "log10_of_the_rate_per_second": {"r²SCAN": 6.3, "HSE06": 6.0, "DD-PBE0": 6.1, "HISS": 6.2, "HSE06, relaxed": 6.0}, "range_in_decades": 0.3, "H's_rate_over_D's": 1.3}, "400 °C": {"prefactor_THz": 150.0, "log10_of_the_rate_per_second": {"r²SCAN": 8.1, "HSE06": 7.9, "DD-PBE0": 7.9, "HISS": 8.0, "HSE06, relaxed": 7.9}, "range_in_decades": 0.2, "H's_rate_over_D's": 1.3}}}], "notes": ["It also shifts to and from a neighbouring place, over less than 0.2 eV and with too low a barrier back to count as a hop."]}, {"charge": "−1", "start": {"hydrogen_is": "H on metal", "hydrogen": [{"nearest_O_Å": 2.535, "its_metals": "Zn at 1.67 Å (3 O), In at 1.84 Å (5 O)", "Bader_charge_e": -0.42}]}, "search": "22 relaxations at neighbouring places, 19 NEBs and 23 saddles", "ionising": "It can give electrons to the conduction band, as it becomes a hydroxyl. In r²SCAN the lowest such way found has its top 1.57 eV over the start. That is only an upper bound, and has no rate, since the band lies well over its true edge at this k-point.", "hops": [{"hop": "H moves among the metals", "saddles_on_the_way": 2, "H_moves_Å": [2.44], "film's_change": {"furthest_move": "O by 1.41 Å", "move_over_0.5_Å": "2 O, 1 Zn and 1 In", "bonds_broken": "2 In–O and 2 Zn–O", "bonds_made": "1 In–O, 1 Ga–O and 1 Zn–O"}, "saddle": {"its_unstable_mode_moves_most": "H", "hydrogen": [{"nearest_O_Å": 2.463, "its_metals": "In at 1.88 Å (4 O)", "Bader_charge_e": -0.46}], "atoms_within_3.5_Å_of_the_moving_H_xyz": "H 0.00 0.00 0.00; In -0.98 -1.50 -0.58; Zn -0.95 1.03 -1.90; O -2.34 0.12 -0.76; O 2.29 0.00 0.98; Zn -2.19 1.38 0.65; In 1.06 1.20 2.19; O 0.12 -1.77 -2.29; O -0.48 2.71 -1.03; O -0.40 -2.81 0.82; O -1.02 1.65 2.34; O 1.69 2.75 0.76", "imaginary_wavenumber_cm⁻¹": 222}, "end": {"hydrogen_is": "H on metal", "hydrogen": [{"nearest_O_Å": 2.54, "its_metals": "Zn at 1.66 Å (4 O), In at 2.03 Å (4 O)", "Bader_charge_e": -0.43}]}, "end_over_the_start_eV": {"r²SCAN": 0.48, "HSE06": 0.47, "DD-PBE0": 0.47, "HISS": 0.46, "HSE06, relaxed": 0.47}, "barrier_eV": {"r²SCAN": 0.71, "HSE06": 0.67, "DD-PBE0": 0.66, "HISS": 0.66, "HSE06, relaxed": 0.67}, "barrier's_range_across_methods": {"eV": 0.05, "percent_of_their_mean": 7}, "zero-point_change_eV": -0.02, "rates": {"100 °C": {"prefactor_THz": 2.2, "log10_of_the_rate_per_second": {"r²SCAN": 2.8, "HSE06": 3.4, "DD-PBE0": 3.5, "HISS": 3.5, "HSE06, relaxed": 3.3}, "range_in_decades": 0.7, "H's_rate_over_D's": 1.7}, "250 °C": {"prefactor_THz": 1.8, "log10_of_the_rate_per_second": {"r²SCAN": 5.5, "HSE06": 5.8, "DD-PBE0": 5.9, "HISS": 5.9, "HSE06, relaxed": 5.8}, "range_in_decades": 0.5, "H's_rate_over_D's": 1.4}, "400 °C": {"prefactor_THz": 1.6, "log10_of_the_rate_per_second": {"r²SCAN": 6.9, "HSE06": 7.2, "DD-PBE0": 7.3, "HISS": 7.3, "HSE06, relaxed": 7.2}, "range_in_decades": 0.4, "H's_rate_over_D's": 1.4}}}, {"hop": "from H on metal to a hydroxyl", "saddles_on_the_way": 1, "H_moves_Å": [1.93], "film's_change": {"furthest_move": "O by 1.20 Å", "move_over_0.5_Å": "3 O and 1 Zn", "bonds_broken": "2 In–O and 2 Zn–O", "bonds_made": "1 In–O, 1 Ga–O and 1 Zn–O"}, "saddle": {"its_unstable_mode_moves_most": "H", "hydrogen": [{"nearest_O_Å": 1.423, "next_O_Å": 2.78, "between_those_O_Å": 3.69, "nearest_O's_metals": "Ga at 1.79 Å (4 O), Zn at 1.95 Å (5 O)", "its_metals": "Zn at 1.85 Å (3 O), In at 1.92 Å (4 O)", "Bader_charge_e": -0.05}], "atoms_within_3.5_Å_of_the_moving_H_xyz": "H 0.00 0.00 0.00; O 1.11 0.26 -0.85; Zn -0.98 -1.16 1.05; In -0.23 1.60 1.02; Ga 2.19 -1.18 -0.78; O -1.47 -2.33 -0.37; Zn 2.16 1.73 -1.58; O 0.43 3.13 -0.50; O -0.87 -0.70 -3.07; O -0.24 0.71 3.22; O -2.31 2.14 1.17; O -0.23 -2.26 2.50; O 1.90 -2.85 -0.08", "imaginary_wavenumber_cm⁻¹": 1202}, "end": {"hydrogen_is": "a hydroxyl", "hydrogen": [{"nearest_O_Å": 0.979, "next_O_Å": 2.83, "between_those_O_Å": 3.11, "nearest_O's_metals": "Ga at 1.89 Å (4 O), Zn at 2.05 Å (5 O)", "Bader_charge_e": 0.54}], "trapped_electrons": {"of_the_highest_filled_level": "In with 4 O has 20% (and gains 0.77 e), Zn with 3 O has 17% (and gains 0.35 e)", "closest_of_those_metals": "In–Zn at 2.66 Å, against 4.24 in the perfect film"}}, "end_over_the_start_eV": {"r²SCAN": 0.2, "HSE06": 0.12, "DD-PBE0": 0.14, "HISS": 0.28}, "barrier_eV": {"r²SCAN": 1.05, "HSE06": 1.06, "DD-PBE0": 1.09, "HISS": 1.21, "HSE06, relaxed": 1.05}, "barrier's_range_across_methods": {"eV": 0.15, "percent_of_their_mean": 14}, "zero-point_change_eV": -0.1, "rates": {"100 °C": {"prefactor_THz": 6900.0, "log10_of_the_rate_per_second": {"r²SCAN": 1.6, "HSE06": 1.5, "DD-PBE0": 1.1, "HISS": -0.4, "HSE06, relaxed": 1.6}, "range_in_decades": 2.1, "H's_rate_over_D's": 3.7}, "250 °C": {"prefactor_THz": 2400.0, "log10_of_the_rate_per_second": {"r²SCAN": 5.2, "HSE06": 5.1, "DD-PBE0": 4.8, "HISS": 3.8, "HSE06, relaxed": 5.2}, "range_in_decades": 1.5, "H's_rate_over_D's": 2.2}, "400 °C": {"prefactor_THz": 1600.0, "log10_of_the_rate_per_second": {"r²SCAN": 7.3, "HSE06": 7.2, "DD-PBE0": 7.0, "HISS": 6.2, "HSE06, relaxed": 7.3}, "range_in_decades": 1.1, "H's_rate_over_D's": 1.8}}, "notes": ["At the end, relaxing in HSE06 led to another structure, with a move of 0.9 Å, so that has no value.", "Its prefactor is unusually large, as the modes are much softer at the saddle. The harmonic rate may be too high."]}]}], "note_on_the_runs": "A run of rough relaxations has up to four, with the time of all and the steps of the longest.", "run_times": ["rough r²SCAN relaxations of a search, in our DFT code, 14 runs (169 atoms): 114 to 619 s each on 8 vCPUs (AMD EPYC).", "rough r²SCAN bands, with their saddles and descents, in our DFT code, 83 runs (169 atoms): 229 to 2,291 s each on 8 vCPUs (AMD EPYC, Intel Xeon).", "r²SCAN saddle search and single point, in our DFT code, 6 runs (169 atoms): 270 to 377 s each on 8 vCPUs (AMD EPYC, Intel Xeon).", "single points in HSE06, DD-PBE0, HISS, with the search for lower states, in our DFT code, 9 runs (169 atoms): 37 to 51 s each on one H200.", "HSE06 saddle search and single point, in our DFT code (169 atoms): 42 s on one H100.", "r²SCAN relaxation and single point, in our DFT code, 5 runs (169 atoms): 221 to 349 s each on 8 vCPUs (AMD EPYC).", "HSE06 relaxation and single point, in our DFT code, 4 runs (169 atoms): 21 to 31 s each on one H200.", "the whole cell's rough r²SCAN force constants, by finite differences, in our DFT code, 7 runs (169 atoms): 178 to 299 s each on one H200.", "HSE06 saddle search and single point, in our DFT code, 4 runs (169 atoms): 28 to 37 s each on one H200.", "single points in HSE06, DD-PBE0, HISS, with the search for lower states, in our DFT code (169 atoms): 50 s on one H100.", "HSE06 relaxation and single point, in our DFT code (169 atoms): 24 s on one H100.", "the whole cell's rough r²SCAN force constants, by finite differences, in our DFT code, 2 runs (169 atoms): 182 to 203 s each on one H100.", "single points in r²SCAN, HSE06, DD-PBE0, HISS, with the search for lower states, in our DFT code, 3 runs (169 atoms): 40 to 62 s each on one H100."]}